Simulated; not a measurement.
{"formula": "Ho2CdGe2", "space_group": "P4/mbm", "property": "plasma frequency and Fermi velocity", "method": {"name": "r²SCAN", "program": "Our DFT code and BoltzTraP2 26.3.1", "known_error": "In our tests on 28 metals, its plasma frequencies missed the measured ones by 13% in the median and were mostly too high, most of all in the magnets Fe and FeSn, at 1.7 and 2.6 times the measured."}, "notes": ["BoltzTraP2 interpolated the bands from 110 irreducible k-points. The sums over the Fermi surface are at 300 K, without spin–orbit coupling. The plasma frequency is Drude's, unscreened. All electrons are taken to have one mean free path λ, which isn't calculated. Correlations that make electrons heavier are left out.", "The remaining notes are on the crystal's structure and ground state.", "Ho is calculated as trivalent, with its 4f electrons held in the core, so their moment and levels are left out. Its PAW file is pslibrary's, regenerated with an added f projector that was set by agreement with VASP."], "values": {"plasma_frequency_eV": 2.98, "rms_fermi_velocity_1e5_m_per_s": 5.19, "resistivity_times_mean_free_path_1e-16_ohm_m2": 30.3, "lowest_plasma_frequency_eV": 2.67, "highest_plasma_frequency_eV": 3.51, "resistivity_times_mean_free_path_along_best_axis_1e-16_ohm_m2": 20.3, "resistivity_times_mean_free_path_along_worst_axis_1e-16_ohm_m2": 40.2}, "structure": {"cell": {"a": 7.248, "c": 4.156}, "sites": [["Ho", "4g", 0.1784, 0.6784, 0], ["Cd", "2b", 0, 0, 0.5], ["Ge", "4h", 0.3785, 0.8785, 0.5]], "relaxed_in": "r²SCAN", "starting_structure": "a calculated one from the Open Quantum Materials Database"}, "ground_state": {"method": "r²SCAN", "program": "our DFT code", "energy_above_hull_meV_per_atom": 0, "magnetic_order_without_4f_moments": "none"}, "notes_on_the_results": {"notes": ["The plasma frequency is 2.67 eV in the ab plane and 3.51 along c, with a root mean square of 2.98. On their own k-mesh, these sums have 0.28 states per eV and atom at the Fermi level.", "The resistivity times λ is 40.2 × 10⁻¹⁶ Ω m² in the ab plane and 20.3 along c, with a harmonic mean of 30.3."]}, "run_times": {"this_property": ["Our DFT code, r²SCAN single point with band energies (10 atoms, 192 k-points, bands at 48 k-points): 19 s on 4 vCPUs (AMD EPYC).", "Our DFT code, r²SCAN single point with band energies, 2 runs (10 atoms, 192 k-points): 9 s (bands at 110 k-points) and 15 s (bands at 320 k-points) on 16 vCPUs.", "BoltzTraP2, band interpolation and Boltzmann transport, 2 runs (10 atoms): 5 s (7 bands, 110 irreducible k-points) and 6 s (6 bands, 48 irreducible k-points) on 4 vCPUs (AMD EPYC).", "Together these used 8.4 vCPU-minutes."]}}